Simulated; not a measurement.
{"formula": "GaTa(PO4)2(SO4)", "space_group": "Cc", "property": "piezoelectric response", "method": {"name": "r²SCAN, from the Berry phases and stresses of strained cells, the Born charges and the vibrations at Γ, at 0 K", "program": "dft", "known_error": "In our tests of r²SCAN on three crystals like wurtzite, d₃₃ was 2 to 20% from the measured one, and a soft crystal's coefficients, or those whose electrons' and atoms' parts largely cancel, can be much further off."}, "notes": ["The values leave out spin–orbit coupling.", "The remaining notes are on the crystal's structure and ground state.", "In a wide-gap oxide of Ti, V, Nb, Ta, Mo or W, the gap in r²SCAN is typically 0 to 15% below the measured edge of absorption, by our tests."], "values": {"largest_longitudinal_e_C_per_m2": null, "largest_longitudinal_d_pC_per_N": null, "largest_shear_d_pC_per_N": null, "size_of_hydrostatic_d_pC_per_N": null, "largest_longitudinal_g_mV_m_per_N": null, "largest_thickness_coupling_k2_percent": null, "largest_shear_thickness_coupling_k2_percent": null, "largest_clamped_film_e31f_C_per_m2": null, "largest_harvesting_figure_GPa": null, "e_C_per_m2": null, "d_pC_per_N": null}, "structure": {"cell": {"a": 14.775, "b": 8.542, "c": 8.824, "beta": 124.33}, "sites": [["Ga", "4a", -0.0072, 0.2483, -0.0009], ["Ta", "4a", 0.215, 0.2583, 0.6424], ["P", "4a", 0.0943, 0.4707, 0.8118], ["P", "4a", 0.4628, 0.408, 0.8044], ["S", "4a", 0.2521, 0.1069, 0.3246], ["O", "4a", 0.0398, 0.3662, 0.8717], ["O", "4a", 0.0169, 0.4281, 0.1505], ["O", "4a", 0.0699, 0.1697, 0.4669], ["O", "4a", 0.1487, 0.1712, 0.1773], ["O", "4a", 0.1832, 0.4263, 0.4755], ["O", "4a", 0.1653, 0.369, 0.7677], ["O", "4a", 0.2683, 0.1278, 0.5055], ["O", "4a", 0.2526, 0.0671, 0.8027], ["O", "4a", 0.3408, 0.1749, 0.3207], ["O", "4a", 0.3662, 0.3262, 0.8005], ["O", "4a", 0.4633, 0.4199, 0.3367], ["O", "4a", 0.448, 0.3764, 0.6239]], "relaxed_in": "r²SCAN", "starting_structure": "a calculated one from the Materials Project"}, "ground_state": {"method": "r²SCAN", "program": "dft", "energy_above_hull_meV_per_atom": 10, "magnetic_order": "none"}, "notes_on_the_results": {"notes": ["No reliable coefficients were found. A vibration at Γ is imaginary, at 34i cm⁻¹, so in r²SCAN the crystal would distort, unless zero-point motion or heat holds it. The response to a strain is given only at a minimum. That vibration's kinetic energy is 97% O. Moving the atoms along the vibration at 34i cm⁻¹ would lower the space group to P1."]}, "run_times": {"this_property": ["r²SCAN DFPT Γ-point phonons, permittivity and Born charges with their ground state (34 atoms, 24 k-points, further k-points of its own for the field's response): 3.7 min on 16 vCPUs (Intel Xeon)."]}}